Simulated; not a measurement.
{"formula": "FeHfSbO6", "space_group": "P4_2nm", "property": "lattice thermal conductivity", "of": {"temperature_K": 300}, "method": {"name": "the phonons' Boltzmann equation with three-phonon, four-phonon and isotope scattering but none by spins, and wave-like tunnelling between branches, on forces from r²SCAN+U", "program": "The DFT code, phono3py 4.13 and FourPhonon 1.3, with our own scripts for the force constants", "known_error": "In our test of r²SCAN near 300 K on 44 crystals that are bonded in three dimensions, it lay typically 13% above single crystals' measured values and 50% above polycrystals', and one in ten was off by a factor of 2. None of those was a metal or a magnet, or held hydrogen."}, "notes": ["The conductivity is a mean over directions, for the perfect lattice as it is at 0 K, whether or not that survives to this temperature.", "The force constants were fitted to the forces in 40 randomly displaced supercells, with Born charges found by perturbation theory with PBEsol+U, on the crystal as relaxed in that, with a U of 3.5 eV on Fe.", "The strongest bonds set the cubic forces' share, which says little of a loosely held atom.", "The carriers' medians are weighted by the heat that each mode carries, and that of the free path needn't be the product of the other two. These medians follow whichever modes still carry the heat, so more scattering can raise them.", "Branches are counted from the lowest at each wavevector.", "The phonons' mesh has 405 wavevectors, and a listed mode's share of the heat is that of all its equivalent wavevectors together. The modes nearest Γ also stand for the longer waves that the mesh misses, so their shares, and those of the lowest frequencies, depend on the mesh.", "Tunnelling between branches is in the conductivity, and is left out of the shares of the heat and of the medians.", "The crystal is taken as perfectly ordered, and any mixing of its elements on one kind of site, as in a solid solution, would usually lower the conductivity, and greatly if their masses differ widely.", "The heat capacity and the diffusivity too are the vibrations' alone.", "Wavevectors q are in the reciprocal axes of the conventional cell.", "The values leave out spin–orbit coupling.", "The remaining notes are on the crystal's structure and ground state.", "In our tests on oxides, the gap in r²SCAN with a U missed measured ones by 0.5 eV on average, and was about as often too wide as too narrow.", "r²SCAN+U can choose the wrong magnetic order, or give one to a crystal that really has none."], "values": {"conductivity_W_per_m_K": 12, "conductivity_by_axis_W_per_m_K": {"a": 12, "b": 12, "c": 12}, "isotopically_pure_conductivity_W_per_m_K": 12, "conductivity_in_100_nm_grains_W_per_m_K": 6.6, "conductivity_by_axis_within_one_100_nm_grain_W_per_m_K": {"a": 7.1, "b": 7.1, "c": 5.8}, "frequency_below_which_heat_is_carried_in_100_nm_grains_cm-1": {"50%": 90, "90%": 256}, "percent_of_heat_by_the_lowest_three_branches_in_100_nm_grains": 54, "lattice_thermal_diffusivity_mm2_per_s": 4.3, "isochoric_heat_capacity_MJ_per_m3_K": 2.68, "heat_carriers": {"median_free_path_nm": 79, "median_speed_km_per_s": 3.2, "median_lifetime_ps": 21, "percent_of_heat_capacity_that_carries_half_the_heat": 0.7}, "frequency_below_which_heat_is_carried_cm-1": {"50%": 71, "90%": 194}, "percent_of_heat_by_frequency_cm-1": {"0 to 50": 30, "50 to 100": 44, "100 to 150": 12, "150 to 200": 4, "200 to 250": 3, "250 to 300": 2, "over 300": 4}, "percent_of_heat_by_branch": {"1": 31, "2": 18, "3": 21, "4": 4, "5": 7, "6": 3, "7 to 54": 16}, "modes_that_carry_the_most_heat": [{"branch": 3, "at": "q = (1/9, 0, 1/5)", "equivalent_wavevectors": 8, "frequency_cm-1": 72, "speed_km_per_s": 6.3, "lifetime_ps": 26, "percent_of_heat": 5.6}, {"branch": 1, "at": "q = (1/9, 0, 0)", "equivalent_wavevectors": 4, "frequency_cm-1": 29, "speed_km_per_s": 3.6, "lifetime_ps": 120, "percent_of_heat": 5.1}, {"branch": 3, "at": "q = (0, 0, 1/5)", "equivalent_wavevectors": 2, "frequency_cm-1": 55, "speed_km_per_s": 7.5, "lifetime_ps": 58, "percent_of_heat": 4.8}, {"branch": 3, "at": "q = (1/9, 0, 0)", "equivalent_wavevectors": 4, "frequency_cm-1": 47, "speed_km_per_s": 5.9, "lifetime_ps": 37, "percent_of_heat": 4.2}, {"branch": 1, "at": "q = (1/9, 0, 1/5)", "equivalent_wavevectors": 8, "frequency_cm-1": 37, "speed_km_per_s": 3.4, "lifetime_ps": 64, "percent_of_heat": 4.1}, {"branch": 1, "at": "q = (1/9, 1/9, 1/5)", "equivalent_wavevectors": 8, "frequency_cm-1": 37, "speed_km_per_s": 2.8, "lifetime_ps": 72, "percent_of_heat": 2.8}, {"branch": 2, "at": "q = (0, 0, 1/5)", "equivalent_wavevectors": 2, "frequency_cm-1": 26, "speed_km_per_s": 3.5, "lifetime_ps": 140, "percent_of_heat": 2.5}, {"branch": 1, "at": "q = (0, 0, 1/5)", "equivalent_wavevectors": 2, "frequency_cm-1": 26, "speed_km_per_s": 3.5, "lifetime_ps": 140, "percent_of_heat": 2.5}], "heat_capacity_weighted_anharmonic_linewidth_percent_of_frequency": 1.5, "cubic_forces_at_classical_thermal_displacements_percent_of_harmonic": 13, "four_phonon_percent_of_heat_carrying_phonons_scattering": 3, "tunnelling_percent_of_conductivity": 4}, "structure": {"cell": {"a": 4.722, "c": 9.38}, "sites": [["Fe", "2a", 0, 0, 0], ["Hf", "2a", 0, 0, 0.3309], ["Sb", "2a", 0, 0, 0.6662], ["O", "4c", 0.1892, 0.1892, 0.8293], ["O", "4c", 0.1957, 0.1957, 0.5063], ["O", "4c", 0.2018, 0.2018, 0.1645]], "relaxed_in": "r²SCAN+U (U = 2.5 eV on Fe)", "starting_structure": "a guess, made by putting other elements into another crystal's structure, and relaxing or resizing it with learned potentials"}, "ground_state": {"method": "r²SCAN+U", "program": "dft", "energy_above_hull_meV_per_atom": 25, "magnetic_order": "antiferromagnetic"}, "notes_on_the_results": {"notes": ["The forces are those of the antiferromagnetic state that was calculated, at 0 K. Its spins then have less symmetry than the crystal, so the fit averages the force constants over their domains, and misses the harmonic forces by 1.0%. Heat that the spins carry is left out, and so is their scattering of phonons. That scattering would lower the lattice's part, above all where the spins are disordered. In our test at 300 K, MnF₂, MnO and MnTe, and NiO and Fe₂O₃ with a U, came out at 0.7 to 1.4 times their measured conductivities, but Cr₂O₃ at 3.4 times.", "The conductivity would be 3% higher without four-phonon scattering, and unchanged in the relaxation-time approximation.", "Our own correction for the longest sound waves, which phono3py's mesh samples poorly, gives 16% of the conductivity.", "The grains' walls are taken to scatter every phonon. The conductivity in grains includes 0.45 W/(m K) of tunnelling, which was calculated again with the walls' scattering added to the modes' widths. The values by axis within one grain include tunnelling.", "Tunnelling isn't calculated again for the mean values without four-phonon scattering and with one isotope of each element, but is held at 0.45 W/(m K).", "By the fitted force constants, the lowest optical mode at Γ is 80 cm⁻¹, moving the atoms mostly perpendicular to c, with 78% of its kinetic energy on Hf and 15% on Sb; and the lowest mode of the waves that double the cell, at Z, is 55 cm⁻¹, moving the atoms mostly perpendicular to c, with 58% of its kinetic energy on Hf, 21% on Sb and 12% on O. A mode can be low because its atoms are heavy, so these shares needn't show which atom is held most loosely.", "A separate calculation of its harmonic spectrum, by frozen waves, found no imaginary mode at its own wavevectors."]}, "run_times": {"this_property": ["Drawing of randomly displaced supercells: 2 s on 4 vCPUs (AMD EPYC).", "r²SCAN+U single point, 44 runs (spin-polarised): from 27 s (108 atoms, 3 k-points) to 1.9 min (180 atoms, 4 k-points) on 16 vCPUs (AMD EPYC), summing to 40 min.", "PBEsol+U single point (36 atoms, 24 k-points, spin-polarised): 21 s on 4 vCPUs (AMD EPYC).", "PBEsol+U single point (36 atoms, 90 k-points, spin-polarised): 51 s on 16 vCPUs (AMD EPYC).", "PBEsol+U relaxation (36 atoms, 24 k-points, spin-polarised, 5 steps): 25 s on 16 vCPUs (AMD EPYC).", "PBEsol+U single point with band energies, 2 runs (36 atoms, 90 k-points, spin-polarised): 63 s (bands at 19 k-points) and 94 s (bands at 75 k-points) on 16 vCPUs (AMD EPYC).", "PBEsol+U DFPT permittivity and Born charges with their ground state (36 atoms, 32 k-points, further k-points of its own for the field's response, spin-polarised): 3.1 min on 16 vCPUs (AMD EPYC).", "phono3py and FourPhonon, phonon Boltzmann transport with three-phonon scattering and randomly sampled four-phonon processes, after a fit of force constants to given forces (18 atoms, 405 three-phonon q-points): 3.3 min on 16 vCPUs (AMD EPYC).", "Together these used 13 vCPU-hours."]}}